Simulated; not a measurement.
{"formula": "Li4Ga3Si3O12Cl", "space_group": "P-43n", "property": "Bader charges", "method": {"name": "r²SCAN, with Bader's analysis of the density", "program": "our DFT code", "known_error": "In our tests on over 100 crystals, our DFT code's and VASP's mean charges of an element differed by 0.01 e in the median, and by about 0.3 e at most, in perchlorates, where our DFT code's match a calculation with all the electrons."}, "notes": ["A Bader charge is not an oxidation state: in a salt it's usually smaller, and in an alloy it also counts how the atoms share the space.", "Our own script averages the atoms' charges, and gives any maximum of the density on a bond between two like atoms of a non-metal or metalloid to those atoms.", "The remaining notes are on the crystal's structure and ground state.", "The gap in r²SCAN is typically 20 to 30% too narrow, by our tests."], "values": {"mean_charges_e": {"Li": 0.91, "Ga": 1.98, "Si": 3.32, "O": -1.55, "Cl": -0.9}, "mean_basin_volumes_Å3": {"Li": 3.5, "Ga": 8.7, "Si": 2.8, "O": 17.7, "Cl": 43.8}}, "structure": {"cell": {"a": 8.495}, "sites": [["Li", "8e", 0.171, 0.171, 0.171], ["Ga", "6c", 0.25, 0.5, 0], ["Si", "6d", 0.25, 0, 0.5], ["O", "24i", 0.0998, 0.3739, 0.6453], ["Cl", "2a", 0, 0, 0]], "relaxed_in": "r²SCAN", "starting_structure": "a calculated one from the Materials Project"}, "ground_state": {"method": "r²SCAN", "program": "our DFT code", "energy_above_hull_meV_per_atom": 5, "magnetic_order": "none"}, "run_times": {"this_property": ["Our DFT code, r²SCAN single point with Bader charges (46 atoms, 54 k-points): 75 s on 4 vCPUs (AMD EPYC)."]}}